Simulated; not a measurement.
{"formula": "La5Bi2O12", "space_group": "C2/m", "property": "surface energy and work function", "of": {"face": "(1 0 0)", "terminations": ["2 O, with 2 O at 0.16 Å and 2 La at 0.54 Å beneath it as cut", "LaBi2O4, with 2 O at 1.95 Å beneath it as cut"]}, "method": {"name": "r²SCAN on a slab", "program": "dft", "known_error": "In our r²SCAN tests, work functions were 0.2 eV too low on average and up to 0.7 (37 faces of 16 crystals), and five elements' mean surface energies within 21% of measurement; compounds' are untested."}, "notes": ["The surface stress is rough: in our test on one face of a metal, it went from 0.8 to 1.9 N/m with the mesh and the thickness.", "The cut breaks 8.0 La–O (2.52 to 2.61 Å) and 4.0 Bi–O (2.12 Å) bonds per nm², for the two new faces together.", "The slab's two sides differ, so its energy and stress are their means, and any pair of numbers is in the order of the terminations.", "The slab is bare and stoichiometric. A learned potential (PET-OMat) chose its cut and starting positions, from which r²SCAN relaxed it, with its middle held. A reconstruction may have been missed, and no other thickness was tried.", "The values leave out spin–orbit coupling."], "caution": "The crystal's structure or ground state is in some doubt; see the notes after the results.", "structure": {"cell": {"a": 13.191, "b": 6.405, "c": 7.855, "beta": 107.38}, "sites": [["La", "2a", 0, 0, 0], ["La", "4i", 0.2997, 0, 0.1352], ["La", "4i", 0.3033, 0, 0.6706], ["Bi", "4h", 0, 0.2451, 0.5], ["O", "4i", 0.001, 0, 0.6882], ["O", "4i", 0.4987, 0, 0.6871], ["O", "8j", 0.1552, 0.2475, 0.0755], ["O", "8j", 0.1676, 0.2694, 0.585]], "relaxed_in": "r²SCAN", "starting_structure": "a calculated one from the Alexandria database", "slab": {"atoms": 38, "thickness_A": 12.6, "surface_cell": {"a": 6.4, "b": 7.85, "gamma": 90.0}}}, "values": {"mean_surface_energy_J_per_m2": 0.9, "work_function_eV": [5.93, 4.42], "mean_tensile_surface_stress_averaged_over_directions_N_per_m": 1.3, "outer_atoms_move_out_from_slab_middle_A": [{"O": -0.29}, {"O": {"least": -0.09, "greatest": 0.04}, "La": -0.28, "Bi": 0.12}]}, "ground_state": {"method": "r²SCAN", "program": "dft", "energy_above_hull_meV_per_atom": 83, "magnetic_order": "none"}, "notes_on_the_results": {"notes": ["The remaining notes are on the crystal's structure and ground state.", "By the formula's charges, its Bi has a partly filled s shell, so in the real crystal those ions may split into two valences and open a gap. In our tests BaBiO₃, SrBiO₃ and BiO₂ were metals with one Bi site, but had gaps in lower forms with two."]}, "run_times": {"this_property": ["The learned potential PET-OMat, first guess at the structure, which DFT may not use (19 atoms): 9 s on 4 vCPUs (AMD EPYC).", "The learned potential PET-OMat, screening and relaxations of candidate slabs, 4 runs: from 1.8 min (at most 112 atoms, 1 face) to 9.4 min (at most 112 atoms, 14 faces) on 16 vCPUs, summing to 17 min.", "r²SCAN relaxation in a fixed cell, 2 runs (76 atoms, cell with vacuum): 2.2 min (15 k-points, 6 steps) and 3.6 min (20 k-points, 7 steps) on 16 vCPUs (AMD EPYC).", "r²SCAN relaxation in a fixed cell (38 atoms, 25 k-points, cell with vacuum, 7 steps): 6 s on one H100 GPU.", "r²SCAN single point, 2 runs: 6 s (38 atoms, 360 k-points) and 7 s (76 atoms, 40 k-points, cell with vacuum) on one H100 GPU.", "r²SCAN single point, 3 runs: from 76 s (38 atoms, 56 k-points, cell with vacuum) to 2.3 min (38 atoms, 336 k-points) on 16 vCPUs, summing to 5.0 min.", "r²SCAN single point (19 atoms, 672 k-points): 3.1 min on 4 vCPUs (Intel Xeon 6975P-C).", "r²SCAN single point with band energies, 3 runs (cell with vacuum): from 4.0 min (38 atoms, 56 k-points, bands at 20 k-points) to 6.3 min (76 atoms, 28 k-points, bands at 17 k-points) on 16 vCPUs (Intel Xeon), summing to 16 min.", "r²SCAN relaxation in a fixed cell (38 atoms, 30 k-points, cell with vacuum, 7 steps): 94 s on 16 vCPUs (Intel Xeon).", "r²SCAN single point, 2 runs: 70 s (19 atoms, 693 k-points) and 83 s (38 atoms, 63 k-points, cell with vacuum) on 16 vCPUs (Intel Xeon).", "Together these used 13 vCPU-hours and 19 s of an H100.", "These runs were for 4 cuts of its faces together."]}}